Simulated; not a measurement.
{"fragment": "CFC(O)O", "formula": "C2O2F", "face": "Ru(0001)", "about": "Part of a network of reactions for the thermal atomic layer deposition of Ru on itself. The slab was cut from the crystal at rev-vdW-DF2's lattice (a = 2.711, c = 4.276 Å), and is 6.4 Å thick, with its lowest 50% of atoms held. In rev-vdW-DF2's tests of this slab with Cl, CO and an adatom, a finer k-mesh than the energies' moved an energy of adsorption by up to 0.01 eV (0.5%), a wider cell (where the site was the same) by 0.01 eV (0.6%), and more held layers by 0.07 eV (3.3%), where the percentages are of those energies' mean size.", "method": "Plane-wave PAW DFT. rev-vdW-DF2 made the structures and vibrations, from starts that learned potentials proposed, and r²SCAN+rVV10, optB88-vdW and RPBE are single points on those structures. optB88-vdW is close kin to rev-vdW-DF2, so their agreement shows little, and RPBE has no dispersion, so it binds large fragments too weakly. A star marks what is adsorbed. Each fragment is alone in its cell on a clean face, where a film that grows is crowded and rough. Energies are electronic, with no zero-point energy unless they say so. The slab is Ru64, with its lowest 32 atoms held, in a cell of 1.02 nm² by 22.5 Å, with a dipole correction. Its k-mesh is 2×2 shifted for structures and 3×3 shifted for energies, which are extrapolated from a Gaussian smearing of 0.2 eV. Each energy had a search for lower electronic states. rev-vdW-DF2's also tested for a magnet, and the other methods have spin only where it found one. Free molecules and solids were relaxed in rev-vdW-DF2 too, in cells and meshes of their own, and each method has one cutoff for them and the slab. Atoms count as bonded within 1.22 times the sum of their covalent radii plus 0.1 Å, and hollows of different stacking aren't told apart. Wavenumbers are with the slab held still, so by the reduced mass the stretch of a bond to one of its atoms is too low, by up to about half where that atom is much the lighter.", "search": "The learned potential PET-MAD relaxed 64 starts, which were made by docking it at random sites. It then tried 32 changes to the lowest. Another learned potential relaxed 96 more starts. DFT relaxed 5 of the proposed structures.", "known_errors": ["Against 9 binding energies of H, O and small molecules on Ru, Rh and Ir, derived from measurements, the mean absolute error was 0.33 eV (29% of the mean size) in rev-vdW-DF2, 0.49 (43%) in r²SCAN+rVV10, 0.33 (29%) in optB88-vdW and 0.29 (25%) in RPBE. In rev-vdW-DF2, all of them were too strong. RPBE's error is mostly that of NH₃ and two alkanes, which it binds too weakly or not at all. In rev-vdW-DF2, 7 differences between them of over 0.2 eV (0.61 on average) were 25% off, and 100% had the right sign. So rev-vdW-DF2 missed our pass mark (0.2 eV and 25%, with differences under 50% off and 85% right in sign). Trends between faces are barely tested. No measured case had a halogen, a precursor or a large ligand, or was on Mo or a compound.", "A random 75 early fragments were searched again, about three times as hard and from another seed. In rev-vdW-DF2 that found a state over 0.1 eV lower (3% of a mean formation energy) in 6 of them, by at most 0.8 eV. The larger ones among them had had about 50 to 65 starts on PET-MAD, where later ones have 112."], "first_starts_that_became_something_else_on_PET-MAD": {"CFCO* + O*": 1}, "formation_energy_eV": {"reaction": "2 H2O(g) + 2 CH4(g) + HF(g) → CFC(O)O* + 6.5 H2(g)", "rev-vdW-DF2": 3.5, "r²SCAN+rVV10": 3.8, "optB88-vdW": 3.36, "RPBE": 4.76, "range": "1.40 eV, 36% of their mean size (0.44 eV without RPBE)", "signs": "agree"}, "in_rev-vdW-DF2": {"bonded": "O to 1 Ru; C to 2 Ru", "bonds_to_the_slab_Å": {"O3–Ru(s)": [2.0], "C4–Ru(s)": [2.08, 2.08]}, "own_bonds_Å": {"O1–C2": 1.21, "C2–O3": 1.34, "C2–C4": 1.51, "C4–F5": 1.42}, "bader_charge_e": -0.99, "bader_charges_e": {"O1": -1.06, "C2": 1.57, "O3": -1.01, "C4": 0.12, "F5": -0.61}, "work_function_eV": {"clean": 5.3, "with_it": 6.33}, "d_band_centre_of_the_bonded_atoms_when_clean_eV": -1.46, "largest_move_of_a_slab_atom_Å": 0.07, "wavenumbers_cm-1": "53 103 112 153 238 299 324 385 503 683 712 868 911 1019 1678", "poses_and_their_eV_above_it_on_the_structures_mesh": [["O to 1 Ru; C to 2 Ru", 0.0], ["O to 1 Ru; C to 2 Ru", 0.03], ["O to 2 Ru; C to 2 Ru", 0.14], ["O to 1 Ru (×2); C to 1 Ru", 0.16], ["O to 1 Ru (×2); C to 2 Ru (×2)", 0.16]], "structure_Å": "O1 0.00 0.00 3.81; C2 0.00 0.16 2.61; O3 0.01 1.36 2.03; C4 0.00 -1.00 1.63; F5 0.00 -2.23 2.34; Ru(s) 0.00 1.52 0.04; Ru(s) -1.34 -0.88 0.05; Ru(s) 1.34 -0.89 0.05"}, "run_times": ["a search for a fragment's poses with the learned potential PET-MAD (69 atoms): 181 s on 16 vCPUs (AMD EPYC).", "relaxations with a learned potential, and not DFT (69 atoms): 10 s on one shared H100.", "rev-vdW-DF2 relaxation of a slab, 6 runs (64 to 69 atoms): 29 to 452 s each on 16 vCPUs (AMD EPYC, Intel Xeon).", "rev-vdW-DF2 single point on a slab, with a search for lower electronic states, 3 runs (64 to 69 atoms): 16 to 1,434 s each on 16 vCPUs (AMD EPYC, Intel Xeon).", "r²SCAN+rVV10 single point on a slab, with a search for lower electronic states, 2 runs (64 to 69 atoms): 130 to 177 s each on 16 vCPUs (AMD EPYC).", "optB88-vdW single point on a slab, with a search for lower electronic states, 2 runs (64 to 69 atoms): 32 to 47 s each on 16 vCPUs (AMD EPYC).", "RPBE single point on a slab, with a search for lower electronic states, 2 runs (64 to 69 atoms): 24 to 43 s each on 16 vCPUs (AMD EPYC).", "rev-vdW-DF2 force constants of an adsorbate by finite differences in the DFT code (69 atoms): 943 s on 16 vCPUs (Intel Xeon)."]}